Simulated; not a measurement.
{"formula": "BaSr3F8", "space_group": "Pm-3m", "property": "point defect", "of": {"defect": "S on F's site"}, "method": {"name": "r²SCAN supercell at one k-point, searched from several starting structures in PBEsol, relaxed in VASP, given its energies by single points in our DFT code, corrected for its size, and set against HSE06's band edges", "program": "VASP 6.6.1 for the supercells' structures, with our DFT code for their energies, our DFT code for the band edges and the permittivity, and pydefect 0.10.1 for the correction", "known_error": "Twenty-four acceptors' levels were 0.26 eV from measured ones on average, and mostly too deep; formation energies were 0.5 eV off for Schottky and Frenkel pairs, nearly all in halides, and a like calculation of neutral oxygen vacancies was 0.8 eV off. All those tests but the oxygen vacancies' had VASP's energies for the supercells, and not our DFT code's. The cells weren't relaxed again in our DFT code, which would usually change the energies only slightly. A capture's relaxation and emission peak are more sensitive to that."}, "notes": ["The remaining notes are on the crystal's structure and ground state.", "The gap of a halide in r²SCAN is typically 25 to 35% too narrow, by our tests."], "structure": {"cell": {"a": 5.894}, "sites": [["Ba", "1a", 0, 0, 0], ["Sr", "3c", 0, 0.5, 0.5], ["F", "8g", 0.2574, 0.2574, 0.2574]], "relaxed_in": "r²SCAN", "starting_structure": "a calculated one from the Alexandria database"}, "values": {"host_band_gap_eV": 8.62, "stable_charges": [3, 2, 1, 0, -1], "further_charges_may_be_stable": true, "transition_levels": [{"charges": "+3/+2", "above_valence_band_eV": 2.31, "below_conduction_band_eV": 6.31}, {"charges": "+2/+1", "above_valence_band_eV": 2.74, "below_conduction_band_eV": 5.88}, {"charges": "+1/0", "above_valence_band_eV": 3.25, "below_conduction_band_eV": 5.37}, {"charges": "0/-1", "above_valence_band_eV": 4.72, "below_conduction_band_eV": 3.91}], "formation_energy_with_fermi_level_at_valence_band_top_eV": {"+3": -5.28, "+2": -2.97, "+1": -0.23, "0": 3.03, "-1": 7.75}, "formation_energy_with_fermi_level_in_mid_gap_eV": 3.03, "growth_for_these_energies": {"favours_the_defect": "most", "chemical_potentials_from_elements_at_0_K_eV": {"S": -0.03, "F": -3.75}, "in_equilibrium_with": ["the phases into which the crystal would decompose, in its place", "solid BaF₂ from the Materials Project", "solid BaSF"]}, "unpaired_electrons": {"+3": 0, "+2": 1, "+1": 0, "0": 1, "-1": 0}, "capture_of_a_carrier": {"charge_before": -1, "captures": "hole", "zero_phonon_line_eV": 4.72, "relaxation_energy_eV": null, "mean_phonon_energy_meV": null, "huang_rhys_factor": null, "classical_barrier_to_nonradiative_capture_eV": null, "emission_peak_if_radiative_eV": null, "emission_width_at_300_K_eV": null}}, "ground_state": {"method": "r²SCAN", "program": "our DFT code", "energy_above_hull_meV_per_atom": 14, "magnetic_order": "none"}, "notes_on_the_results": {"notes": ["Charges from +3 to −1 were calculated, in a supercell of 48 atoms whose images lie 10.2 Å apart. There, at one mean-value k-point, away from Γ, VASP relaxed 18 defect structures with PBEsol, and then, with r²SCAN, the best at each charge that the defect held. A relaxation stops, often at its first step in the second functional, once it is predicted to gain under 4 meV more in the first or 8 meV in the second, and that gain is counted. One that runs out of steps may have up to 50 meV left. The size correction (after Kumagai and Oba) uses a static permittivity of 7.0.", "Aligned by the mean electrostatic potential, HSE06's valence-band top lies 1.02 eV below r²SCAN's, and its conduction-band bottom 0.39 eV above r²SCAN's, whose gap is 7.22 eV with the supercell's settings. Unless it is said below, a deep level stays put while those edges move, so its depth changes by that edge's shift.", "The formation energies and levels are from single points in our DFT code with r²SCAN, at the same k-point, on the structures that VASP relaxed: the perfect cell's and the defect's at charges of +3, +2, +1, 0 and −1. The elements' energies are our DFT code's too, as the chemical potentials are. The structures, the spins, the orbitals that decide which states count and the relaxation that follows a capture are VASP's. So are r²SCAN's own gap and band edges above, and the energy by which the perfect crystal traps a carrier, which therefore compares only roughly with the energies here.", "At a charge of −1, it has 3 Sr at 2.70 Å, 1 Ba at 2.78 Å and 6 F at 3.05 to 3.17 Å, where F had 3 Sr at 2.53 Å, 1 Ba at 2.63 Å and 6 F at 2.86 to 3.03 Å. At a charge of 0, with one unpaired electron and 81% of the atoms' spin on one S, it has 3 Sr at 2.79 Å, 1 Ba at 2.84 Å and 6 F at 2.92 to 3.09 Å, where F had 3 Sr at 2.53 Å, 1 Ba at 2.63 Å and 6 F at 2.86 to 3.03 Å. At a charge of +1, it has 3 F at 1.90 to 3.01 Å and 1 Sr at 2.68 Å, where F had 3 Sr at 2.53 Å, 1 Ba at 2.63 Å and 6 F at 2.86 to 3.03 Å (of which 1 Ba is now 3.85 Å away, 2 Sr are now 2.86 to 3.26 Å away and 3 F are now 3.65 to 4.23 Å away), and lies 1.4 Å off the site, and one Sr atom has moved 0.7 Å away from the defect's site. At a charge of +2, with one unpaired electron and 65% of the atoms' spin on one S, it has 3 F at 1.89 to 2.80 Å, where F had 3 Sr at 2.53 Å, 1 Ba at 2.63 Å and 6 F at 2.86 to 3.03 Å (of which 1 Ba is now 4.30 Å away, 3 Sr are now 2.80 to 3.20 Å away and 3 F are now 3.96 to 4.31 Å away), and lies 1.7 Å off the site, and one Sr atom has moved 0.7 Å away from the defect's site. At a charge of +3, it has 4 F at 1.72 to 2.53 Å, where F had 3 Sr at 2.53 Å, 1 Ba at 2.63 Å and 6 F at 2.86 to 3.03 Å (of which 1 Ba is now 4.56 Å away, 3 Sr are now 2.88 to 3.35 Å away and 3 F are now 4.26 to 4.53 Å away), and lies 2.0 Å off the site, and one Sr atom has moved 0.8 Å away from the defect's site.", "These energies put the crystal 14 meV per atom above its competing phases of other formulas, which is within the functional's error, so it is taken as level with them, which narrows the chemical potentials' range or fixes them.", "At a charge of −1 the defect can capture a hole from the valence-band top, which frees 4.72 eV. The energy that the atoms then give to phonons is too sensitive to the small forces that were left on the initial structure, so it isn't given, and nor is what follows from it. Any error in HSE06's gap passes into these energies. The hole is taken from its band's edge, though by this method it first traps itself in this crystal, by 1.59 eV, which would lower the zero-phonon line by as much.", "F₂ is taken as no richer than at 1000 K and 1 bar, and all else is at 0 K. With the Fermi level less than 1.76 eV above the valence-band top, or less than 0.88 eV below the conduction-band bottom, its energy is below zero, so it would form until it had pushed the Fermi level back.", "The size correction reaches 3.1 eV, so the energy at a charge of +3 and +2 is less sure. No charge more positive than +3 was calculated, though it may reach one, so a level may be missing, and the formation energy too high. At a charge of +3 it has moved so far that it is really an interstitial beside a vacancy. Only the nearest neighbours are listed, so longer bonds may be left out. HSE06 often makes so wide a gap too narrow, by a few tenths of an eV or, in the widest, by over 2 eV, so levels may lie further from one edge or both than is given, and one just inside the true gap may be missed. The edges' error also passes into the formation energies of charged states, and of those with a shallow or localised carrier."]}, "run_times": {"this_property": ["Our DFT code, r²SCAN single point (12 atoms, 54 k-points): 6 s on 4 vCPUs (AMD EPYC).", "Our DFT code, HSE06 single point (12 atoms, 32 k-points): 12 s on 16 vCPUs (AMD EPYC).", "Our DFT code, r²SCAN single point with band energies (12 atoms, 5×5×5 k-mesh, bands at 4 k-points): 7 s on 4 vCPUs (AMD EPYC).", "Our DFT code, r²SCAN DFPT Γ-point phonons, permittivity and Born charges with their ground state (12 atoms, 54 k-points, further k-points of its own for the field's response): 15 s on 16 vCPUs (AMD EPYC).", "pydefect, finite-size charge corrections, 21 runs: 2 to 3 s each on 4 vCPUs (AMD EPYC), summing to 51 s.", "Our DFT code, r²SCAN single point, 6 runs (48 atoms, 1 k-point): from 10 s (charged cell) to 31 s on 4 vCPUs (Intel Xeon), summing to 1.9 min.", "Its runs, timed or not, include those on the perfect crystal, and any on an element, but not those behind its hull of competing phases."]}}